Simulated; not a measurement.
{"formula": "SrCd2Br6", "space_group": "C2/m", "property": "spin–orbit splittings at the band edges", "method": {"name": "r²SCAN with spin–orbit coupling", "program": "dft", "known_error": "In our tests on 11 semiconductors with no atom heavier than tellurium, r²SCAN's split-off energies were typically 5% under the measured ones (in Carrier and Wei, arXiv:cond-mat/0403409), while its gaps are usually too narrow, and its spin splittings have had only one test against measurement (Sakano et al., arXiv:1205.3005)."}, "notes": ["The bands, and so the gap, were made self-consistent with spin–orbit coupling, with no atom moved.", "The crystal has an inversion, which with time reversal keeps every level twofold, so no band's spins are split.", "The remaining notes are on the crystal's structure and ground state.", "The gap of a halide in r²SCAN+rVV10 is typically 25 to 35% too narrow, by our tests."], "caution": "The crystal's structure or ground state is in some doubt; see the notes after the results.", "values": {"r²SCAN_gap_without_the_coupling_eV": 3.28, "r²SCAN_gap_with_the_coupling_eV": 3.18, "valence_top_at": "Γ", "conduction_bottom_at": "Γ", "valence_spin_splitting_meV": 0, "valence_spin_splitting_coefficient_α_eV_Å": 0, "conduction_spin_splitting_meV": 0, "conduction_spin_splitting_coefficient_α_eV_Å": 0}, "structure": {"cell": {"a": 14.422, "b": 4.467, "c": 9.592, "beta": 84.8}, "sites": [["Sr", "2a", 0, 0, 0], ["Cd", "4i", 0.2408, 0, 0.2778], ["Br", "4i", 0.0641, 0, 0.2918], ["Br", "4i", 0.1845, 0, 0.6329], ["Br", "4i", 0.3531, 0, 0.0337]], "relaxed_in": "r²SCAN+rVV10", "starting_structure": "a calculated one from the Alexandria database"}, "ground_state": {"method": "r²SCAN+rVV10", "program": "dft", "energy_above_hull_meV_per_atom": 106, "magnetic_order": "none"}, "notes_on_the_results": {"notes": ["Without the coupling, neither edge is a threefold level that lies clear of the other bands, so no split-off energy is given.", "The remaining notes are on the crystal's structure and ground state.", "The crystal's relaxation moved far from the starting structure."]}, "run_times": {"this_property": ["r²SCAN single point, 2 runs (9 atoms): 13 s (30 k-points) and 26 s (120 k-points) on 4 vCPUs (Intel Xeon).", "r²SCAN single point with band energies (9 atoms, 30 k-points, bands at 85 k-points): 11 s on 16 vCPUs (Intel Xeon).", "r²SCAN single point with band energies (9 atoms, 30 k-points, bands at 5 k-points): 14 s on 4 vCPUs (Intel Xeon).", "r²SCAN+SOC single point with band energies (9 atoms, 30 k-points, with a search for the band edges over many further k-points): 13 s on 16 vCPUs (Intel Xeon).", "Together these used 9.9 vCPU-minutes."]}}